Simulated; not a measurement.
{"formula": "BiScCr2O6", "space_group": "R3", "property": "Bader charges", "method": {"name": "r²SCAN+U (U = 1 eV on Cr), with Bader's analysis of the density", "program": "our DFT code", "known_error": "In our tests on over 100 crystals, our DFT code's and VASP's mean charges of an element differed by 0.01 e in the median, and by about 0.3 e at most, in perchlorates, where our DFT code's match a calculation with all the electrons."}, "notes": ["A Bader charge is not an oxidation state: in a salt it's usually smaller, and in an alloy it also counts how the atoms share the space.", "Our own script averages the atoms' charges, and gives any maximum of the density on a bond between two like atoms of a non-metal or metalloid to those atoms.", "The values leave out spin–orbit coupling.", "The remaining notes are on the crystal's structure and ground state.", "In our tests on oxides, the gap in r²SCAN with a U missed measured ones by 0.5 eV on average, and was about as often too wide as too narrow.", "With spin–orbit coupling a gap in r²SCAN+U is usually too narrow, so it needn't be nearer the real one than the gap without.", "r²SCAN+U can choose the wrong magnetic order, or give one to a crystal that really has none."], "values": {"mean_charges_e": {"Bi": 1.98, "Sc": 2.1, "Cr": 1.86, "O": -1.3}, "mean_basin_volumes_Å3": {"Bi": 16.3, "Sc": 9.0, "Cr": 7.7, "O": 12.0}}, "structure": {"cell": {"a": 5.352, "c": 13.627}, "sites": [["Bi", "3a", 0, 0, 0], ["Sc", "3a", 0, 0, 0.4844], ["Cr", "3a", 0, 0, 0.2731], ["Cr", "3a", 0, 0, 0.7761], ["O", "9b", 0.0139, 0.6294, 0.5331], ["O", "9b", 0.0201, 0.4318, 0.0361]], "relaxed_in": "r²SCAN+U (U = 1 eV on Cr)", "starting_structure": "a calculated one from the Alexandria database"}, "ground_state": {"method": "r²SCAN+U", "program": "our DFT code", "energy_above_hull_meV_per_atom": 71, "magnetic_order": "antiferromagnetic"}, "run_times": {"this_property": ["Our DFT code, r²SCAN+U single point with Bader charges (20 atoms, 196 k-points, spin-polarised): 28 s on 16 vCPUs (AMD EPYC)."]}}